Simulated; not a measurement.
{"material": "amorphous SiO₂/largely crystalline HfO₂ with an oxide layer of 50% Nb and 50% Ta", "family": "dipole layers between amorphous silica and largely crystalline hafnia", "design": {"dopant": "Nb", "codopant": "Ta", "share": 50}, "added_cations_1e14_per_cm2": {"Nb": 3.63, "Ta": 3.63}, "method": "Learned potentials made this structure. NEP89 quenched the two films, and PET-MAD relaxed them, and then, with every mass set to 25 u, melted the middle of the stack at 5000 K, held it at 3200 K for 4.5 ps, cooled it to 1400 K in 9 ps and then to 100 K, and relaxed it. r²SCAN at 500 eV (PAW, Γ point, dipole correction) then relaxed it for up to 12 steps, towards 0.12 eV/Å. Atoms tagged 0 stayed where the potentials put them, and those tagged 2 moved as one body. The undoped stacks' and crystalline oxides' values were calculated beforehand in the DFT code, with the same PAW files. A threshold shift is the vacuum step of a blank, which is the same stack with a layer of HfO₂, less this stack's.", "check_against_measurements": "This method missed its check: for six elements, differences between mean shifts were 0.32 V off, where 0.25 was allowed and predicting no change gives 0.44. That supports a large change's direction, and not its size. The other quantities are unchecked. No measured shift was compared for Nb.", "limits": "There is no silicon channel, gate metal or fixed charge, and the layer was put at the interface by hand. The potentials have no explicit long-range electrostatics. PET-MAD's energies favour large dipoles more than r²SCAN's do, so it probably exaggerates differences between layers. The slab's free faces can set its gap. The melt's height is fixed by an assumed volume for each oxide, which the added thickness mostly repeats.", "note": "This is one small glass. Its step scatters from glass to glass by 0.6 to 1.2 V, depending on the layer, so only the mean of many is a prediction. A state's shares are as the DFT code divides it among the atoms, and another division would give other shares.", "zero_of_the_shifts": "The blank only adds HfO₂ to HfO₂, which should shift nothing, yet its vacuum step lies 0.26 ± 0.05 V from that of the stack with no layer, for an unknown cause. So the zero of these shifts is unsure by about that much, and those from the blank were mostly more negative than the measured ones. This layer's mean shift is negative from the blank and positive from the stack with no layer, so the calculation doesn't show which way it moves a threshold.", "threshold_shift_of_all_cells_V": {"mean": -0.201, "standard_error": 0.067, "cells": 128, "mean_from_the_stack_with_no_layer": 0.063}, "r2SCAN": {"vacuum_step_hafnia_less_silica_eV": -1.438, "slab_gap_eV": 3.364, "highest_filled_state_shares": {"O": 0.94, "Si": 0.0, "Hf": 0.05, "Ta": 0.0, "Nb": 0.01}, "lowest_empty_state_shares": {"O": 0.31, "Si": 0.01, "Hf": 0.02, "Ta": 0.03, "Nb": 0.63}, "threshold_shift_V": -0.106, "largest_force_left_eV_per_angstrom": 0.107, "dopants": {"Nb": {"effective_coordination_number": 4.96, "oxygen_bond_angstrom": 1.94, "share_of_its_oxygens_on_Si": 0.39, "share_of_its_oxygens_on_Hf": 0.39}, "Ta": {"effective_coordination_number": 5.39, "oxygen_bond_angstrom": 1.952, "share_of_its_oxygens_on_Si": 0.11, "share_of_its_oxygens_on_Hf": 0.68}}, "Si_O_Si_bridges": 42, "oxygens_on_one_Si": 12, "O_O_bonds": 0}, "structure_from_the_learned_potentials": {"cell_angstrom": [10.5, 10.5, 30.0], "elements": "O Si Si Si O O O Si O O O O O O O Si O O Si Si O O Si O O Si O O Si O Si O Si O Si O O O Si O O O O O Si Si O O O Si O O O O Si O O Si O O O O O Si O Si O Si Si Si O O O O O Hf O Hf O O Hf Hf Hf Hf Hf O O O Hf O O O O Hf O Hf O O O O O O O O O O O O O Hf O Hf Hf O Hf Hf O O O O Hf Hf O O O Hf O O Hf O Hf Hf Hf O O O Hf O O O O Hf O O O Ta O O Nb O O O O O Ta O O Nb O O O O O Nb Nb Ta O Ta O O O O", "tags": "1110101001101010110001001000111010000111111011110110101010000101001110101111211111112121212222212212122212221221222111112111222111222211221221211111111111111111111111111111", "positions_angstrom": [[6.942, 7.894, 18.907], [6.734, 9.551, 10.541], [1.53, 7.989, 11.893], [6.634, 8.382, 7.561], [5.708, 3.13, 10.685], [3.826, 2.789, 8.876], [8.131, 8.996, 11.134], [9.465, 2.589, 8.329], [0.504, 2.255, 7.865], [6.32, 5.652, 11.356], [1.5, 7.194, 10.46], [0.215, 10.23, 7.823], [5.475, 8.834, 11.238], [9.564, 5.928, 6.142], [6.568, 0.648, 10.858], [0.152, 10.073, 6.187], [2.185, 3.72, 10.876], [5.936, 4.909, 13.895], [8.408, 1.641, 5.892], [4.251, 2.934, 7.337], [5.741, 6.997, 7.563], [3.221, 5.812, 15.084], [5.97, 5.375, 7.484], [7.142, 5.053, 6.42], [4.962, 7.185, 13.122], [5.689, 0.572, 6.154], [8.088, 7.968, 7.018], [10.138, 7.206, 8.452], [10.231, 1.575, 10.946], [1.445, 7.297, 13.338], [5.645, 4.671, 10.293], [8.391, 1.663, 7.527], [2.94, 4.189, 9.533], [6.766, 9.087, 9.004], [2.854, 0.858, 6.2], [1.548, 0.157, 5.528], [4.211, 0.313, 5.484], [0.981, 0.924, 10.069], [0.675, 6.204, 9.46], [2.116, 8.475, 18.887], [4.134, 5.173, 10.012], [8.752, 9.157, 13.65], [1.825, 5.183, 8.749], [4.683, 4.481, 7.037], [8.513, 0.372, 15.878], [4.485, 8.631, 12.488], [4.664, 9.799, 13.614], [9.219, 2.236, 9.868], [3.076, 2.492, 6.275], [4.128, 0.834, 13.724], [10.488, 5.164, 10.574], [6.43, 4.784, 8.92], [0.23, 8.942, 11.807], [9.149, 4.119, 7.933], [6.214, 6.144, 12.863], [2.651, 0.53, 7.81], [2.982, 8.725, 11.918], [9.586, 7.378, 6.919], [9.504, 0.503, 5.494], [8.792, 3.213, 5.494], [6.974, 1.133, 5.304], [4.411, 1.454, 12.242], [6.045, 9.573, 6.649], [5.877, 1.885, 11.651], [5.433, 1.809, 7.191], [8.686, 4.574, 6.439], [9.442, 0.588, 11.925], [9.272, 9.503, 12.154], [0.815, 4.19, 11.64], [1.196, 0.878, 8.444], [4.949, 1.808, 14.732], [10.424, 8.464, 6.022], [8.5, 2.603, 21.003], [10.058, 0.317, 15.285], [1.58, 10.392, 20.874], [1.196, 5.896, 14.7], [10.184, 1.21, 22.881], [3.215, 4.153, 20.608], [4.992, 7.84, 21.01], [5.004, 5.106, 20.793], [4.977, 1.369, 19.222], [10.148, 3.967, 20.546], [8.396, 1.311, 19.243], [6.738, 9.226, 20.594], [6.684, 4.99, 24.27], [1.288, 2.624, 20.898], [4.936, 8.942, 24.634], [4.976, 2.624, 21.04], [4.936, 7.574, 23.164], [3.232, 0.272, 19.066], [3.18, 3.739, 22.684], [6.684, 6.457, 22.875], [10.188, 3.739, 22.687], [10.184, 4.988, 24.272], [3.182, 1.21, 22.878], [5.91, 9.432, 17.245], [4.931, 3.692, 24.634], [1.437, 8.938, 24.636], [4.505, 8.554, 18.625], [10.183, 6.458, 22.879], [1.523, 1.451, 17.152], [1.436, 3.691, 24.646], [1.433, 0.881, 24.696], [8.434, 0.884, 24.695], [1.72, 6.627, 17.3], [8.43, 6.136, 24.693], [6.691, 3.737, 22.686], [4.935, 0.882, 24.688], [3.147, 6.045, 19.484], [4.935, 2.323, 23.163], [6.692, 8.986, 22.681], [1.643, 1.368, 19.298], [1.433, 7.573, 23.161], [1.433, 6.135, 24.694], [8.435, 7.575, 23.162], [10.307, 9.402, 20.586], [5.418, 3.986, 16.108], [8.529, 6.053, 17.406], [8.573, 1.063, 17.288], [1.381, 7.776, 21.036], [10.184, 10.235, 24.267], [3.289, 9.279, 20.5], [6.759, 10.488, 18.977], [3.263, 2.835, 19.112], [3.186, 6.459, 22.879], [6.686, 10.238, 24.266], [10.186, 8.987, 22.68], [5.006, 10.418, 20.764], [6.692, 3.914, 20.587], [8.296, 7.749, 21.018], [1.433, 2.326, 23.17], [8.436, 2.327, 23.168], [3.183, 10.234, 24.266], [8.439, 3.693, 24.645], [6.688, 2.592, 19.073], [4.431, 8.65, 16.1], [3.183, 4.987, 24.27], [6.688, 1.209, 22.876], [7.546, 1.265, 14.953], [4.936, 6.135, 24.696], [8.438, 8.941, 24.637], [5.166, 6.589, 19.355], [3.183, 8.986, 22.679], [10.038, 7.884, 19.185], [9.8, 6.894, 15.068], [1.39, 0.397, 15.698], [4.526, 6.355, 17.379], [6.792, 5.408, 19.122], [6.538, 2.864, 14.74], [6.586, 6.944, 15.592], [7.642, 6.816, 13.205], [1.346, 5.141, 20.745], [5.132, 0.66, 17.273], [0.111, 2.773, 11.932], [9.27, 4.36, 17.084], [8.035, 3.689, 15.839], [0.259, 4.53, 16.056], [8.209, 7.692, 14.797], [9.555, 3.141, 18.645], [8.51, 5.192, 20.773], [1.848, 9.22, 16.241], [2.569, 0.844, 14.259], [10.313, 0.479, 19.223], [3.082, 7.986, 17.25], [5.011, 5.696, 15.645], [8.458, 6.584, 19.37], [7.765, 9.378, 16.068], [1.285, 6.663, 19.363], [8.467, 10.333, 20.787], [6.752, 2.53, 12.887], [1.018, 4.755, 13.131], [10.244, 5.452, 18.982]]}, "structure_after_r2SCAN": {"cell_angstrom": [10.5, 10.5, 30.0], "elements": "O Si Si Si O O O Si O O O O O O O Si O O Si Si O O Si O O Si O O Si O Si O Si O Si O O O Si O O O O O Si Si O O O Si O O O O Si O O Si O O O O O Si O Si O Si Si Si O O O O O Hf O Hf O O Hf Hf Hf Hf Hf O O O Hf O O O O Hf O Hf O O O O O O O O O O O O O Hf O Hf Hf O Hf Hf O O O O Hf Hf O O O Hf O O Hf O Hf Hf Hf O O O Hf O O O O Hf O O O Ta O O Nb O O O O O Ta O O Nb O O O O O Nb Nb Ta O Ta O O O O", "tags": "1110101001101010110001001000111010000111111011110110101010000101001110101111211111112121212222212212122212221221222111112111222111222211221221211111111111111111111111111111", "positions_angstrom": [[7.237, 7.561, 18.842], [6.963, 9.47, 10.541], [1.759, 7.935, 11.894], [6.634, 8.382, 7.561], [5.794, 3.011, 10.653], [3.826, 2.789, 8.876], [8.44, 8.96, 10.976], [9.465, 2.589, 8.329], [0.504, 2.255, 7.865], [6.455, 5.511, 11.337], [1.576, 7.2, 10.441], [0.215, 10.23, 7.823], [5.835, 8.673, 11.36], [9.564, 5.928, 6.142], [6.764, 0.555, 10.857], [0.152, 10.073, 6.187], [2.161, 3.654, 10.836], [6.201, 4.748, 13.867], [8.408, 1.641, 5.892], [4.251, 2.934, 7.337], [5.741, 6.997, 7.563], [3.464, 5.651, 15.049], [5.97, 5.375, 7.484], [7.142, 5.053, 6.42], [5.226, 7.024, 13.178], [5.689, 0.572, 6.154], [8.088, 7.968, 7.018], [10.138, 7.206, 8.452], [10.253, 1.579, 10.948], [1.698, 7.214, 13.328], [5.695, 4.564, 10.303], [8.391, 1.663, 7.527], [2.96, 4.17, 9.546], [6.766, 9.087, 9.004], [2.854, 0.858, 6.2], [1.548, 0.157, 5.528], [4.211, 0.313, 5.484], [1.006, 0.941, 10.068], [0.717, 6.222, 9.456], [2.411, 8.164, 18.838], [4.172, 5.084, 10.118], [8.92, 8.995, 13.548], [1.88, 5.197, 8.756], [4.683, 4.481, 7.037], [8.768, 0.175, 15.788], [4.753, 8.464, 12.523], [4.887, 9.63, 13.651], [9.224, 2.206, 9.862], [3.076, 2.492, 6.275], [4.359, 0.668, 13.727], [10.527, 5.198, 10.576], [6.43, 4.784, 8.92], [0.525, 8.984, 11.893], [9.149, 4.119, 7.933], [6.465, 5.984, 12.844], [2.651, 0.53, 7.81], [3.277, 8.542, 11.87], [9.586, 7.378, 6.919], [9.504, 0.503, 5.494], [8.792, 3.213, 5.494], [6.974, 1.133, 5.304], [4.609, 1.291, 12.244], [6.045, 9.573, 6.649], [6.047, 1.78, 11.632], [5.433, 1.809, 7.191], [8.686, 4.574, 6.439], [9.569, 0.543, 11.954], [9.501, 9.443, 12.103], [0.829, 4.183, 11.618], [1.196, 0.878, 8.444], [5.201, 1.624, 14.726], [10.424, 8.464, 6.022], [8.808, 2.275, 20.928], [10.311, 0.056, 15.206], [1.877, 10.068, 20.808], [1.428, 5.787, 14.68], [10.494, 0.874, 22.811], [3.507, 3.82, 20.539], [5.292, 7.514, 20.938], [5.298, 4.773, 20.732], [5.268, 1.054, 19.152], [10.455, 3.64, 20.481], [8.707, 0.983, 19.172], [7.054, 8.901, 20.523], [6.994, 4.653, 24.199], [1.602, 2.303, 20.826], [5.245, 8.605, 24.564], [5.278, 2.294, 20.967], [5.245, 7.237, 23.094], [3.527, -0.049, 19.001], [3.489, 3.403, 22.614], [6.993, 6.121, 22.805], [10.497, 3.402, 22.617], [10.493, 4.652, 24.202], [3.492, 0.874, 22.808], [6.217, 9.101, 17.185], [5.241, 3.356, 24.564], [1.746, 8.602, 24.565], [4.797, 8.242, 18.563], [10.493, 6.122, 22.809], [1.781, 1.156, 17.106], [1.746, 3.355, 24.576], [1.743, 0.545, 24.626], [8.743, 0.548, 24.625], [1.997, 6.332, 17.257], [8.74, 5.8, 24.623], [7.001, 3.401, 22.616], [5.245, 0.546, 24.618], [3.442, 5.679, 19.41], [5.244, 1.987, 23.093], [7.001, 8.65, 22.61], [1.932, 1.035, 19.231], [1.743, 7.237, 23.091], [1.742, 5.798, 24.623], [8.744, 7.239, 23.091], [10.61, 9.063, 20.519], [5.694, 3.799, 16.046], [8.828, 5.735, 17.352], [8.85, 0.864, 17.198], [1.694, 7.453, 20.97], [10.494, 9.899, 24.197], [3.599, 8.966, 20.439], [7.088, 10.147, 18.89], [3.57, 2.505, 19.043], [3.495, 6.122, 22.809], [6.996, 9.902, 24.195], [10.496, 8.651, 22.61], [5.324, 10.097, 20.681], [6.988, 3.582, 20.521], [8.608, 7.426, 20.948], [1.743, 1.99, 23.1], [8.746, 1.991, 23.098], [3.493, 9.898, 24.195], [8.749, 3.356, 24.575], [6.992, 2.26, 19.014], [4.704, 8.329, 16.036], [3.492, 4.651, 24.2], [6.997, 0.873, 22.806], [7.789, 1.039, 14.849], [5.245, 5.799, 24.626], [8.747, 8.605, 24.567], [5.455, 6.252, 19.295], [3.493, 8.65, 22.608], [10.345, 7.543, 19.124], [10.07, 6.784, 15.072], [1.639, 0.108, 15.653], [4.814, 6.066, 17.334], [7.088, 5.076, 19.072], [6.801, 2.669, 14.713], [6.882, 6.778, 15.577], [7.919, 6.609, 13.146], [1.639, 4.829, 20.696], [5.446, 0.326, 17.208], [0.058, 2.81, 11.92], [9.584, 4.056, 17.036], [8.326, 3.43, 15.782], [0.525, 4.323, 15.971], [8.463, 7.524, 14.725], [9.912, 2.805, 18.595], [8.823, 4.87, 20.711], [2.114, 8.926, 16.189], [2.803, 0.654, 14.245], [10.608, 0.106, 19.131], [3.366, 7.696, 17.192], [5.271, 5.513, 15.563], [8.758, 6.252, 19.309], [8.046, 9.176, 16.006], [1.588, 6.331, 19.298], [8.774, 10.006, 20.728], [6.948, 2.414, 12.843], [1.139, 4.711, 13.101], [10.552, 5.121, 18.908]]}, "run_times": ["melt and quench of 2 cells with the learned potential PET-MAD, 64 runs (172 atoms): 2,566 to 5,999 s each on 4 vCPUs (AMD EPYC, Intel Xeon).", "r²SCAN relaxation, 128 runs (172 atoms): 135 to 1,030 s each on 16 vCPUs (AMD EPYC, Intel Xeon).", "HSE06 single point, 4 runs (172 atoms): 442 to 1,088 s each on 16 vCPUs (AMD EPYC, Intel Xeon)."]}